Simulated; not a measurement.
{"formula": "La2MnO6", "space_group": "C2/c", "property": "magnetic ground state among collinear orders", "method": {"name": "r²SCAN+U (U = 1.7 eV on Mn)", "program": "dft", "known_error": "On oxides and halides with a U in our tests, it told rightly whether a magnet has a net moment or is an antiferromagnet in 158 of 184, missed measured ordered moments by 0.3 μB on average, and gave an order to 10 of 11 that really have none. Its competing phases and elements may have used any of our builds. Put on one zero, their energies agreed within 0.13 meV per atom in nine of ten, but about one magnetic run in fifty ended in another state."}, "notes": ["The moments are spins alone, and a site's is that within a sphere whose radius is about 0.4 of its atom's shortest bond.", "In our tests on oxides, the gap in r²SCAN with a U missed measured ones by 0.5 eV on average, and was about as often too wide as too narrow."], "caution": "Some of these results are doubtful; see the notes after them.", "structure": {"cell": {"a": 14.524, "b": 4.365, "c": 8.439, "beta": 107.08}, "sites": [["La", "8f", 0.1689, 0.0073, 0.0844], ["Mn", "4e", 0, 0.4609, 0.25], ["O", "8f", 0.0012, 0.2366, 0.4067], ["O", "8f", 0.096, 0.3225, 0.7965], ["O", "8f", 0.2439, 0.4818, 0.622]], "relaxed_in": "r²SCAN+U (U = 1.7 eV on Mn)", "starting_structure": "a guess, made by putting other elements into another crystal's structure, and relaxing or resizing it with learned potentials"}, "values": {"magnetic_order": "antiferromagnetic", "kind_of_order_is_decided_in_this_method": false, "net_moment_μB_per_formula_unit": 0.0, "site_moments_μB": {"Mn": [0.87, -0.87]}, "list_of_orders": [{"order": "the ground state's order (spins opposed in none of the Mn–Mn pairs at 4.23 Å, all at 4.37 Å and half at 7.48 Å)", "energy_meV_per_magnetic_atom": -0.8}, {"order": "spins opposed in half of the Mn–Mn pairs at 4.23 Å, all at 4.37 Å and none at 7.48 Å", "energy_meV_per_magnetic_atom": -0.6}, {"order": "spins opposed in half of the Mn–Mn pairs at 4.23 Å, all at 4.37 Å and all at 7.48 Å", "energy_meV_per_magnetic_atom": -0.5}, {"order": "spins opposed in all of the Mn–Mn pairs at 4.23 Å, all at 4.37 Å and half at 7.48 Å", "energy_meV_per_magnetic_atom": -0.3}, {"order": "parallel spins", "energy_meV_per_magnetic_atom": 0}]}, "ground_state": {"method": "r²SCAN+U", "program": "dft", "energy_above_hull_meV_per_atom": 87}, "notes_on_the_results": {"notes": ["By their coarse meshes of k-points, the list's energies can be several meV off.", "The lowest orders that were compared lie within 1 meV per magnetic atom of each other, so in this method the crystal would order only below about 10 K, if at all, unless other pairs of spins couple more strongly.", "The magnetic order is undecided, since the lowest states are too close to rank with confidence. One of them has a net moment of 1.0 μB per formula unit, and the values are for another. Spins are parallel out to 4.23 Å, and opposed in all of the Mn–Mn pairs at 4.37 Å and in all at 5.83 Å. The spins form alternating (110) layers, 4.2 Å apart.", "This is the lowest state found from 15 collinear starts. The list's distances and energies, per Mn, are from rougher runs with fewer k-points, on the structure relaxed from parallel spins. With the full k-points, and relaxed only where that promised a gain, this state lies 0.8 meV per Mn below parallel spins. Relaxing this order promised next to no gain, so its structure is the one to which the parallel start relaxed. The gap depends on the order: in r²SCAN+U and on the same k-points, another state, with a net moment of 1.0 μB per formula unit, has a gap that is 0.41 eV narrower. The list leaves out further states, from −0.2 up.", "The electrons with a U may settle in several states, and this is the lowest that a search found in this cell."]}}